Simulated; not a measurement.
{"formula": "PtAu2Ga2Sn2", "space_group": "C2/m", "property": "orbital make-up of the electronic states", "method": {"name": "r²SCAN, with Löwdin's projections of the states", "program": "our DFT code", "known_error": "In our tests on 61 crystals, our DFT code and VASP agreed within 0.05 eV on a centre and 1 point on a share nine times in ten, but another choice of orbitals often changes a share by 10 to 60% of itself, and typically moves a centre by 0.1 eV, or by 0.3 for an early metal's d and 0.7 for a metal's p."}, "notes": ["Our DFT code projects the states on free atoms' orbitals, made orthogonal by Löwdin's method, and our own script averages over energy, so counts and shares are approximate.", "A shell's centre is the mean energy of the middle 80% of its filled states, over all its element's atoms, and its marks are the means around their 10% and 90% points. Its count includes its share of the bonds, so a formally empty shell has one too.", "Energies are from the Fermi level, and states are counted down to −12 eV, or −17 for Ga 4s, Ga 4p, Sn 5s and Sn 5p. A shell may have gaps between its marks, so its centre is a mean and needn't be a level. Weight in a distant band can pull a mark far out, and the centre too.", "Densities of states are of both spins, and are converged to about 5%, except beside narrow peaks and in dips. Those at the Fermi level are averaged over about 0.1 eV, so beside a steep edge they take in its tail.", "The rest of the states lies in shells that aren't named, such as most elements' outer s, or in no orbital, as between the atoms. Most metals' empty p shells aren't projected on, so their neighbours' counts and shares take in part of that weight.", "These states are calculated without spin–orbit coupling, which would split Au 5d, Pt 5d and Sn 5p."], "values": {"filled_shells": {"Pt 5d": {"electrons_per_atom": 9.0, "centre_eV": -3.85, "lower_mark_eV": -5.9, "upper_mark_eV": -2.2}, "Au 5d": {"electrons_per_atom": 9.6, "centre_eV": -5.14, "lower_mark_eV": -6.5, "upper_mark_eV": -3.7}, "Ga 4s": {"electrons_per_atom": 1.3, "centre_eV": -6.3, "lower_mark_eV": -9.1, "upper_mark_eV": -1.8}, "Ga 4p": {"electrons_per_atom": 2.1, "centre_eV": -3.6, "lower_mark_eV": -8.2, "upper_mark_eV": -0.5}, "Sn 5s": {"electrons_per_atom": 1.6, "centre_eV": -7.17, "lower_mark_eV": -10.1, "upper_mark_eV": -1.6}, "Sn 5p": {"electrons_per_atom": 2.4, "centre_eV": -3.71, "lower_mark_eV": -7.7, "upper_mark_eV": -0.6}}, "states_at_the_fermi_level_per_eV_per_atom": 0.36, "mean_states_per_eV_per_atom_in_ranges_from_the_fermi_level": {"−1.5 to 0 eV": 0.39, "−0.3 to 0 eV": 0.36, "0 to 0.3 eV": 0.35, "0 to 1.5 eV": 0.34}, "shares_at_the_fermi_level_percent": {"Sn 5p": 31, "Ga 4p": 30, "Pt 5d": 8, "Sn 5s": 8, "Au 5d": 8, "Ga 4s": 6, "the rest": 10}, "states_at_the_fermi_level_per_eV_per_atom_of_its_element": {"Pt 5d": 0.21, "Au 5d": 0.096, "Ga 4s": 0.073, "Ga 4p": 0.39, "Sn 5s": 0.099, "Sn 5p": 0.39}}, "structure": {"cell": {"a": 12.794, "b": 3.965, "c": 6.353, "beta": 117.51}, "sites": [["Pt", "2a", 0, 0, 0], ["Au", "4i", 0.2617, 0, 0.3265], ["Ga", "4i", 0.088, 0, 0.4529], ["Sn", "4i", 0.3712, 0, 0.0449]], "relaxed_in": "r²SCAN", "starting_structure": "a calculated one from the Alexandria database"}, "ground_state": {"method": "r²SCAN", "program": "our DFT code", "energy_above_hull_meV_per_atom": 95, "magnetic_order": "none"}, "notes_on_the_results": {"notes": ["Within 1.5 eV of the Fermi level the density of states, per eV and atom and averaged over about 0.1 eV, is highest (0.43) at −1.00 eV. Within 1.5 eV of the Fermi level it is lowest (0.28) at the upper end of that range."]}, "run_times": {"this_property": ["Our DFT code, r²SCAN single point with density of states (7 atoms, 700 k-points, 3,888-point k-mesh for the density of states): 58 s on 16 vCPUs (Intel Xeon)."]}}